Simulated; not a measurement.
{"formula": "C11H10ClNO2S", "space_group": "P-1", "property": "effective masses", "method": {"name": "r²SCAN+rVV10 without spin–orbit coupling or phonons, as the bare bands' conductivity masses, averaged over each edge's carriers at 300 K", "program": "The DFT code and BoltzTraP2 26.3.1"}, "notes": ["A carrier's mass is the harmonic mean over directions.", "The distance to the next band is the least at one k-point, among the states within 0.1 eV of the edge.", "Values are capped at 50 mₑ. A heavier mass is only rough, and the interpolation's noise can make it far too light.", "Coordinates of k are in the reciprocal axes of the conventional cell.", "The remaining notes are on the crystal's structure and ground state.", "In a crystal of molecules, the gap in r²SCAN+rVV10 was typically 35 to 45% narrower than by G₀W₀ in our tests."], "structure": {"cell": {"a": 5.41, "b": 8.121, "c": 13.042, "alpha": 81.32, "beta": 83.46, "gamma": 80.12}, "sites": [["C", "2i", 0.0236, 0.2673, 0.168], ["C", "2i", 0.0057, 0.7417, 0.942], ["C", "2i", 0.044, 0.777, 0.1479], ["C", "2i", 0.178, 0.1553, 0.898], ["C", "2i", 0.1978, 0.1743, 0.0004], ["C", "2i", 0.1884, 0.0898, 0.5906], ["C", "2i", 0.188, 0.5233, 0.6342], ["C", "2i", 0.1935, 0.6931, 0.6671], ["C", "2i", 0.2285, 0.6744, 0.9879], ["C", "2i", 0.2455, 0.6903, 0.0913], ["C", "2i", 0.4213, 0.7687, 0.6167], ["H", "2i", 0.0208, 0.7746, 0.6439], ["H", "2i", 0.0613, 0.7935, 0.2277], ["H", "2i", 0.0368, 0.4636, 0.6788], ["H", "2i", 0.1661, 0.5382, 0.5513], ["H", "2i", 0.3341, 0.0872, 0.8539], ["H", "2i", 0.3685, 0.1232, 0.0377], ["H", "2i", 0.3872, 0.6127, 0.9421], ["H", "2i", 0.4172, 0.6378, 0.1278], ["H", "2i", 0.4289, 0.7758, 0.5323], ["H", "2i", 0.4058, 0.3049, 0.3552], ["O", "2i", 0.2223, 0.228, 0.2072], ["O", "2i", 0.1967, 0.6797, 0.7781], ["N", "2i", 0.0217, 0.1785, 0.5522], ["S", "2i", 0.4323, 0.9763, 0.6508], ["Cl", "2i", 0.4773, 0.3803, 0.6546]], "relaxed_in": "r²SCAN+rVV10", "starting_structure": "a measured one from the Crystallography Open Database"}, "values": {"electron_mass_mₑ": 6.8, "electron_masses_by_direction_mₑ": {"along a": 2.8, "at 8° from the normal to the ac plane": 12, "normal to the ab plane": "over 50"}, "electron_density_of_states_mass_mₑ": 6.3, "effective_density_of_conduction_states_at_300_K_per_cm3": 4e+20, "conduction_bottom_at": "zone-boundary point k = (0.5, 0.5, 0)", "distance_to_the_next_conduction_band_eV": 0.02, "hole_mass_mₑ": 3.9, "hole_masses_by_direction_mₑ": {"along a": 1.4, "at 9° from the normal to the ac plane": 21, "normal to the ab plane": "over 50"}, "hole_density_of_states_mass_mₑ": 7.4, "effective_density_of_valence_states_at_300_K_per_cm3": 5e+20, "valence_top_at": "zone-boundary point k = (0.5, 0, 0)", "distance_to_the_next_valence_band_eV": 0.01}, "ground_state": {"method": "r²SCAN+rVV10", "program": "dft", "energy_above_hull_meV_per_atom": 278, "magnetic_order": "none"}, "notes_on_the_results": {"notes": ["Electrons, whose edge lies at the zone-boundary point k = (0.5, 0.5, 0): 2.81 mₑ along a, 12.2 at 8° from the normal to the ac plane and 600 normal to the ab plane, with a harmonic mean of 6.83. Their density-of-states mass, with all bands and valleys, is 6.30 mₑ. At the edge's own wavevector, the next band lies 0.16 eV higher. Among the states within 0.1 eV of the edge, that vertical distance falls to about 0.02 eV.", "The valence band comes within 0.02 eV of its top at the zone-boundary point k = (0.5, 0.5, 0) too.", "Holes, whose edge lies at the zone-boundary point k = (0.5, 0, 0): 1.41 mₑ along a, 21.1 at 9° from the normal to the ac plane and 450 normal to the ab plane, with a harmonic mean of 3.94. Their band comes within 0.02 eV of that edge at the zone-boundary point k = (0.5, 0.5, 0), where the gap counts as direct. Their density-of-states mass, with all bands and valleys, is 7.38 mₑ. At the edge's own wavevector, the next band lies 0.10 eV lower. Among the states within 0.1 eV of the edge, that vertical distance falls to about 0.01 eV.", "The remaining notes are on the crystal's structure and ground state.", "Its volume ends 8% smaller than in the measured structure from which it began. The calculation leaves out thermal and zero-point expansion."], "on_the_method": {"known_error": "We have no test on crystals of molecules or on bands as narrow as its electrons' and holes', whose masses depend strongly on the functional, and whose real carriers often hop as small polarons."}}, "run_times": {"this_property": ["r²SCAN+rVV10 single point with band energies, 6 runs (52 atoms, 24 k-points): from 5 s (bands at 1 k-point) to 69 s (bands at 320 k-points) on 16 vCPUs, summing to 3.9 min.", "BoltzTraP2, band interpolation and Boltzmann transport (52 atoms, 8 bands, 592 irreducible k-points): 4 s on 4 vCPUs (AMD EPYC).", "Together these used 62 vCPU-minutes."]}}